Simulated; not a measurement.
{"formula": "Hf6CuP2", "space_group": "P-62m", "property": "relaxed structure and formation energy", "method": {"name": "r²SCAN", "program": "dft", "known_error": "On compounds other than oxides and halides in our tests, it missed measured formation enthalpies by 0.06 eV per atom and volumes by 1.6% on average. Its competing phases and elements may have used any of our builds. Put on one zero, their energies agreed within 0.13 meV per atom in nine of ten, but about one magnetic run in fifty ended in another state."}, "notes": ["A learned potential took the relaxation's first steps, and DFT finished it. No distortion of lower symmetry was looked for, except any that an order of spins or orbitals brings, so the crystal may be unstable against one.", "The values with spin–orbit coupling rest on a further run, with no atom moved. All the others leave it out.", "The hull is built from a list of measured and predicted phases of these elements, in the same method. Most of those were relaxed by a learned potential and then loosely by DFT, which in a few left the potential's cell as it was.", "In our tests the cohesive energies of 22 transition metals missed by 0.4 eV per atom on average, and a compound carries its elements' errors in proportion.", "The states at the Fermi level are averaged over about 0.1 eV.", "A label such as Hf1 counts that element's sites, in the structure's order.", "The formation energy is relative to hcp Hf, fcc Cu and black P (measured enthalpies usually start from red P or else from white P, which lies higher).", "Our list of phases has no other structure of this formula, so none was compared."], "structure": {"cell": {"a": 7.228, "c": 3.609}, "sites": [["Hf", "3f", 0.4125, 0, 0], ["Hf", "3g", 0.7459, 0, 0.5], ["Cu", "1a", 0, 0, 0], ["P", "2d", "1/3", "2/3", 0.5]], "relaxed_in": "r²SCAN", "before_relaxation": {"source": "a calculated one from the Alexandria database", "space_group": "P-62m", "cell": {"a": 7.257, "c": 3.617}, "sites": [["Hf", "3f", 0.4127, 0, 0], ["Hf", "3g", 0.7443, 0, 0.5], ["Cu", "1a", 0, 0, 0], ["P", "2d", "1/3", "2/3", 0.5]]}}, "values": {"formation_energy_eV_per_atom": -0.726, "energy_above_hull_meV_per_atom": 63, "cohesive_energy_eV_per_atom": 6.15, "band_gap_eV": 0.0, "states_at_fermi_level_per_eV_per_atom": 0.66, "unenhanced_sommerfeld_coefficient_mJ_per_K2_per_mol_of_atoms": 1.55, "density_g_per_cm3": 12.17, "volume_Å3_per_atom": 18.14, "magnetic_order": "none", "formation_energy_with_spin_orbit_eV_per_atom": -0.727, "band_gap_with_spin_orbit_eV": 0.0, "states_at_fermi_level_with_spin_orbit_per_eV_per_atom": 0.66, "dimensions_of_bonding": 3, "is_polar": false, "nearest_neighbours_Å": {"Hf–Cu": 2.57, "Hf–P": 2.74}, "neighbours": {"Hf1": "4 P at 2.83 Å, 1 Cu at 2.98 Å and 12 Hf (6 at 3.01 to 3.17 and 6 at 3.61 to 3.78 Å)", "Hf2": "2 Cu at 2.57 Å, 2 P at 2.74 Å and 10 Hf (8 at 3.01 to 3.18 and 2 at 3.61 Å)", "Cu": "9 Hf (6 at 2.57 and 3 at 2.98 Å)", "P": "9 Hf (3 at 2.74 and 6 at 2.83 Å)"}, "shortest_distances_of_other_pairs_Å": {"Cu–Cu": 3.61}, "lowest_mixture_of_other_formulas": [{"formula": "Hf3P", "space_group": "P4_2/n", "share_of_atoms": 0.578, "formation_energy_eV_per_atom": -0.86, "structure_is_from": "the Materials Project"}, {"formula": "Hf2P", "space_group": "Pnnm", "share_of_atoms": 0.233, "formation_energy_eV_per_atom": -1.096, "structure_is_from": "the Materials Project"}, {"formula": "Hf7Cu10", "space_group": "Cmce", "share_of_atoms": 0.189, "formation_energy_eV_per_atom": -0.19, "structure_is_from": "the Materials Project"}], "energy_above_that_mixture_meV_per_atom": 63}, "notes_on_the_results": {"notes": ["Through its 4 P, Hf1 shares edges with 8 Hf, and corners with 16 Hf (Hf–P–Hf 69 to 140°). Through its 2 P, Hf2 shares edges with 2 Hf, and corners with 12 Hf (Hf–P–Hf 69 to 140°). That count leaves out Cu.", "No lower state came from starting with parallel spins."]}, "run_times": {"relaxation_and_ground_state": ["The learned potential PET-MAD, first guess at the structure, which DFT may not use (9 atoms): 14 s on 4 vCPUs (Intel Xeon).", "r²SCAN single point, 5 runs (9 atoms): from 16 s (250 k-points, light settings) to 43 s (250 k-points, spin-polarised, light settings) on 4 vCPUs (Intel Xeon), summing to 2.8 min.", "r²SCAN relaxation (9 atoms, 270 k-points, 7 steps): 64 s on 4 vCPUs (Intel Xeon).", "r²SCAN single point with band energies (9 atoms, 396 k-points, bands at 132 k-points): 10 s on 16 vCPUs (AMD EPYC).", "r²SCAN single point with density of states (9 atoms, 128 k-points, 1,024-point k-mesh for the density of states): 35 s on 4 vCPUs (Intel Xeon).", "r²SCAN+SOC single point with density of states (9 atoms, 128 k-points, 1,024-point k-mesh for the density of states): 22 s on 16 vCPUs (AMD EPYC).", "Together these used 27 vCPU-minutes."]}}